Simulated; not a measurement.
{"formula": "SrPuNi2P2", "space_group": "P-3m1", "property": "band gap", "method": {"name": "HSE06, without phonons or spin–orbit coupling", "program": "dft", "known_error": "In our tests HSE06 closed several narrow gaps, of up to 0.3 eV, and an optical one of 0.75 eV. A zero can also be false where the real crystal has a lower symmetry."}, "notes": ["The remaining notes are on the crystal's structure and ground state.", "A partly filled 5f shell has several states in r²SCAN, and a calculation can end in one that is up to 0.1 eV per atom above the lowest, with another gap and another ranking of the magnetic orders. In our tests, r²SCAN's volumes for metals with moments on plutonium ran from 6% too small to 10% too large.", "The ground state's moments on plutonium are the spins alone, without the orbital moments that spin–orbit coupling brings. The real moments on plutonium, and their order, may be quite different, and in many such metals they vanish.", "DFT can miss strong correlation in the 5f bands of plutonium, so the real states at the Fermi level may be quite different.", "r²SCAN can give a metal moments that are too large, or that the real one lacks, and can choose the wrong order."], "caution": "Some of these results are doubtful; see the notes after them.", "values": {"band_gap_eV": 0.0}, "structure": {"cell": {"a": 3.926, "c": 8.305}, "sites": [["Sr", "1a", 0, 0, 0], ["Pu", "1b", 0, 0, 0.5], ["Ni", "2d", "1/3", "2/3", 0.2722], ["P", "2d", "1/3", "2/3", 0.7331]], "relaxed_in": "r²SCAN", "starting_structure": "a calculated one from the Alexandria database"}, "ground_state": {"method": "r²SCAN", "program": "dft", "energy_above_hull_meV_per_atom": 14, "band_gap_eV": 0.0, "band_gap_with_spin_orbit_eV": 0.0, "magnetic_order": "ferromagnetic"}, "notes_on_the_results": {"notes": ["Neither spin has a gap at the Fermi level in HSE06.", "HSE06's state is the lower of two that were found with the d or f orbitals filled differently, by 3 meV per atom."]}, "run_times": {"this_property": ["HSE06 single point with band energies, 3 runs (6 atoms, 196 k-points, bands at 5 k-points, spin-polarised): 2.3 to 10 min each on 16 vCPUs (Intel Xeon), summing to 16 min.", "PBEsol+U single point, 3 runs (6 atoms, 36 k-points, spin-polarised): 4 to 7 s each on 4 vCPUs (Intel Xeon), summing to 15 s.", "PBEsol+U search for the lowest filling of the orbitals (6 atoms, 36 k-points, spin-polarised, light settings): 18 s on 4 vCPUs (Intel Xeon).", "HSE06 single point with band energies, with its SCF unconverged, 2 runs (6 atoms, 196 k-points, bands at 5 k-points, spin-polarised): 68 s to 2.5 min each on 16 vCPUs.", "Together these used 5.4 vCPU-hours."]}}